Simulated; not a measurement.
{"formula": "BaCeGeO5", "space_group": "C2/c", "property": "relaxed structure and formation energy", "method": {"name": "r²SCAN", "program": "dft", "known_error": "On oxides and halides in our tests, it missed measured formation enthalpies by 0.07 eV per atom and volumes by 1% on average. Its competing phases and elements may have used any of our builds. Put on one zero, their energies agreed within 0.13 meV per atom in nine of ten, but about one magnetic run in fifty ended in another state."}, "notes": ["A learned potential took the relaxation's first steps, and DFT finished it. No distortion of lower symmetry was looked for, except any that an order of spins or orbitals brings, so the crystal may be unstable against one.", "The hull is built from a list of measured and predicted phases of these elements, in the same method. Most of those were relaxed by a learned potential and then loosely by DFT, which in a few left the potential's cell as it was.", "A label such as O1 counts that element's sites, in the structure's order.", "The formation energy is relative to bcc Ba, fcc Ce, diamond Ge and O₂ molecules.", "Our list of phases has no other structure of this formula, so none was compared.", "The gap in r²SCAN is typically 20 to 30% too narrow, by our tests."], "structure": {"cell": {"a": 7.278, "b": 9.985, "c": 7.825, "beta": 111.59}, "sites": [["Ba", "4e", 0, 0.338, 0.25], ["Ce", "4a", 0, 0, 0], ["Ge", "4e", 0, 0.6838, 0.25], ["O", "4e", 0, 0.0786, 0.25], ["O", "8f", 0.1001, 0.2135, 0.6214], ["O", "8f", 0.1761, 0.4244, 0.905]], "relaxed_in": "r²SCAN", "before_relaxation": {"source": "a calculated one from the Alexandria database", "space_group": "C2/c", "cell": {"a": 7.376, "b": 10.057, "c": 7.927, "beta": 112.03}, "sites": [["Ba", "4e", 0, 0.3367, 0.25], ["Ce", "4a", 0, 0, 0], ["Ge", "4e", 0, 0.6832, 0.25], ["O", "4e", 0, 0.0753, 0.25], ["O", "8f", 0.0973, 0.214, 0.6191], ["O", "8f", 0.1785, 0.4263, 0.9027]]}}, "values": {"formation_energy_eV_per_atom": -2.895, "energy_above_hull_meV_per_atom": 62, "cohesive_energy_eV_per_atom": 5.91, "band_gap_eV": 2.49, "gap_is_direct": true, "least_direct_gap_eV": 2.49, "density_g_per_cm3": 5.4, "volume_Å3_per_atom": 16.52, "magnetic_order": "none", "dimensions_of_bonding": 3, "is_polar": false, "nearest_neighbours_Å": {"Ge–O": 1.77, "Ce–O": 2.11, "Ba–O": 2.59}, "neighbours": {"Ba": "9 O (7 at 2.59 to 2.99 and 2 at 3.50 Å) and 1 Ge at 3.45 Å [2 more O at 4.00 Å]", "Ce": "6 O (2 at 2.11, 2 at 2.32 and 2 at 2.34 Å) [CeO₆ octahedron, uneven bonds, angles 86 to 94°]", "Ge": "4 O at 1.77 Å [GeO₄ tetrahedron, angles 105 to 113°]", "O1": "2 Ce at 2.11 Å (136° apart) and 1 Ba at 2.59 Å", "O2": "1 Ge at 1.77 Å, 1 Ce at 2.34 Å and 2 Ba at 2.76 and 2.99 Å", "O3": "1 Ge at 1.77 Å, 1 Ce at 2.32 Å and 2 Ba at 2.76 and 3.50 Å"}, "shortest_distances_of_other_pairs_Å": {"Ce–Ge": 3.71, "Ba–Ce": 3.8, "Ce–Ce": 3.91}, "lowest_mixture_of_other_formulas": [{"formula": "BaGeO3", "space_group": "C2/c", "share_of_atoms": 0.625, "formation_energy_eV_per_atom": -2.502, "structure_is_from": "OQMD"}, {"formula": "CeO2", "space_group": "Fm-3m", "share_of_atoms": 0.375, "formation_energy_eV_per_atom": -3.718, "structure_is_from": "the Materials Project"}], "energy_above_that_mixture_meV_per_atom": 62}, "notes_on_the_results": {"notes": ["Through its 9 O, Ba shares edges with 4 Ba, 4 Ce and 3 Ge, and corners with 2 Ce and 2 Ge. Through its 6 O, Ce shares edges with 4 Ba, and corners with 2 Ba, 2 Ce (Ce–O–Ce 136°) and 4 Ge. Through its 4 O, Ge shares edges with 3 Ba, and corners with 2 Ba and 4 Ce.", "No moments survive from a start with parallel spins.", "The band gap is direct, at Γ. The conduction bands are as low at the zone-boundary point k = (0.5, 0.5, 0), to within 0.01 eV. Here k is in the reciprocal axes of the conventional cell."]}, "run_times": {"relaxation_and_ground_state": ["The learned potential PET-MAD, first guess at the structure, which DFT may not use (16 atoms): 14 s on 4 vCPUs (Intel Xeon).", "r²SCAN single point (16 atoms, 45 k-points, spin-polarised): 30 s on 4 vCPUs (Intel Xeon).", "r²SCAN single point (16 atoms, 180 k-points): 15 s on 16 vCPUs (Intel Xeon).", "r²SCAN relaxation (16 atoms, 45 k-points, 5 steps): 10 s on 16 vCPUs (Intel Xeon).", "r²SCAN single point with band energies (16 atoms, 45 k-points, bands at 106 k-points): 16 s on 16 vCPUs (Intel Xeon).", "r²SCAN single point with band energies (16 atoms, 45 k-points, bands at 32 k-points): 29 s on 4 vCPUs (Intel Xeon).", "Together these used 16 vCPU-minutes."]}}